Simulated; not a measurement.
{"material": "amorphous SiO₂/largely crystalline HfO₂ with an oxide layer of Pm, at 10.9×10¹⁴ cations/cm²", "family": "thinner and thicker dipole layers between amorphous silica and largely crystalline hafnia", "design": {"dopant": "Pm", "codopant": null, "share": 50, "cations": 12}, "added_cations_1e14_per_cm2": {"Pm": 10.88}, "method": "Learned potentials made this structure. NEP89 quenched the two films, and PET-MAD relaxed them, and then, with every mass set to 25 u, melted the middle of the stack at 5000 K, held it at 3200 K for 4.5 ps, cooled it to 1400 K in 9 ps and then to 100 K, and relaxed it. r²SCAN in our DFT code at 500 eV (PAW, Γ point, dipole correction) then relaxed it for up to 12 steps, towards 0.12 eV/Å. Atoms tagged 0 stayed where the potentials put them, and those tagged 2 moved as one body. The undoped stacks' and crystalline oxides' values were calculated beforehand in our DFT code, with the same PAW files. A threshold shift is the vacuum step of a blank, which is the same stack with a layer of HfO₂, less this stack's. The learned potential is poor for open 4f shells, so it melted La in place of Pm, and only the DFT relaxation tells the two apart. There Pm is trivalent, with its 4f electrons held in the core, so their levels are left out of the gap. The blank's layer has as many cations as this one. What HSE06 adds to the blank is taken from a blank with eight. No cell was tested for whether bonds still join the silica to the hafnia.", "check_against_measurements": "At this dose the method failed its check. With La, Al and Y, mean shifts from the blank were 0.37 V off, where predicting no shift gives 0.29, though the three came out in the measured order. From the stack with no layer, which wasn't the check's zero, they were 0.20 V off. The measured values were interpolated or scaled from other doses, and the other elements and quantities are unchecked at this one. No measured shift was compared for Pm.", "limits": "There is no silicon channel, gate metal or fixed charge, and the layer was put at the interface by hand. The potentials have no explicit long-range electrostatics. PET-MAD's energies favour large dipoles more than r²SCAN's do, so it probably exaggerates differences between layers. The slab's free faces can set its gap. The melt's height is fixed by an assumed volume for each oxide, which the added thickness mostly repeats.", "note": "This is one small glass. Its step scatters from glass to glass by 0.6 to 1.2 V, depending on the layer, so only the mean of many is a prediction. A state's shares are as our DFT code divides it among the atoms, and another division would give other shares.", "caution": "Some of these results are doubtful; see the notes after them.", "zero_of_the_shifts": "The blank only adds HfO₂ to HfO₂, which should shift nothing, yet its vacuum step lies 0.41 ± 0.05 V from that of the stack with no layer, for an unknown cause. So the zero of these shifts is unsure by about that much, and those from the blank were mostly more negative than the measured ones.", "threshold_shift_of_all_cells_V": {"mean": -0.833, "standard_error": 0.078, "cells": 128, "mean_from_the_stack_with_no_layer": -0.423}, "r2SCAN": {"vacuum_step_hafnia_less_silica_eV": -0.479, "slab_gap_eV": 3.927, "highest_filled_state_shares": {"O": 0.95, "Si": 0.0, "Hf": 0.05, "Pm": 0.0}, "lowest_empty_state_shares": {"O": 0.49, "Si": 0.01, "Hf": 0.4, "Pm": 0.1}, "threshold_shift_V": -0.589, "largest_force_left_eV_per_angstrom": 0.108, "dopants": {"Pm": {"effective_coordination_number": 5.89, "oxygen_bond_angstrom": 2.387, "share_of_its_oxygens_on_Si": 0.42, "share_of_its_oxygens_on_Hf": 0.55}}, "Si_O_Si_bridges": 40, "oxygens_on_one_Si": 16, "O_O_bonds": 0}, "structure_from_the_learned_potentials": {"cell_angstrom": [10.5, 10.5, 31.0], "elements": "O O Si O Si O Si O O O O Si O Si O O Si O O O O O O Si O O O O Si O O O Si Si Si O O Si O O Si O Si O O Si Si O O Si O Si Si O Si Si O O O O O O O O O O O Si O O Si Si Hf O O Hf O Hf Hf O O O O O O Hf O Hf O O O O O Hf Hf O Hf Hf O O Hf Hf O O Hf Hf Hf O O Hf O Hf O O O O O O Hf Hf O O O Hf O Hf O O O O O O O O O O O O Hf O O O Hf Hf Pm Pm O O Pm Pm Pm Pm O Pm Pm O Pm O O O Pm O O Pm O Pm O O O O O O O O", "tags": "111000110001001010101111110011110111101001001100010100001011100110110101222222112212222211212222122111211211212111222212121211211121111121121121111111111111111111111111111111", "positions_angstrom": [[7.346, 3.071, 10.865], [2.531, 0.271, 13.23], [9.547, 6.701, 10.041], [10.055, 2.446, 9.205], [4.059, 4.326, 6.255], [10.076, 6.903, 8.046], [4.907, 5.004, 11.904], [10.257, 1.34, 12.831], [9.13, 8.247, 6.168], [6.52, 6.773, 8.01], [8.006, 0.011, 6.1], [5.804, 7.981, 11.93], [5.602, 4.932, 6.189], [1.937, 6.441, 5.947], [0.646, 7.384, 9.973], [5.473, 0.71, 6.837], [8.308, 2.29, 15.044], [7.048, 4.171, 8.242], [8.054, 3.96, 18.018], [9.766, 10.467, 7.953], [9.028, 0.464, 10.468], [5.784, 8.161, 10.308], [3.5, 0.785, 10.782], [3.733, 1.845, 9.558], [5.304, 2.31, 9.369], [7.339, 7.698, 12.38], [3.003, 5.303, 5.409], [2.064, 6.485, 7.572], [10.059, 0.206, 11.709], [8.612, 0.689, 15.001], [0.521, 4.012, 11.235], [5.468, 4.751, 10.378], [3.913, 1.186, 6.681], [8.908, 7.836, 12.655], [6.333, 3.564, 9.634], [5.335, 9.123, 12.931], [2.937, 5.846, 9.983], [9.46, 9.825, 6.463], [9.319, 5.129, 9.694], [7.665, 1.368, 8.294], [1.809, 9.397, 6.204], [8.278, 7.659, 9.722], [6.841, 5.403, 7.186], [6.835, 9.361, 8.213], [9.139, 7.385, 14.174], [10.466, 3.928, 9.733], [6.793, 7.977, 9.068], [0.389, 10.054, 5.679], [3.007, 0.001, 5.972], [3.657, 5.91, 18.86], [3.948, 2.685, 5.963], [2.663, 4.558, 9.088], [1.074, 7.456, 8.408], [0.328, 6.162, 5.642], [9.141, 1.09, 8.969], [9.542, 6.713, 6.52], [2.948, 8.719, 11.652], [3.537, 4.511, 7.736], [6.164, 1.548, 12.888], [0.152, 8.92, 16.461], [1.09, 4.408, 8.676], [3.166, 1.264, 8.127], [1.465, 8.93, 7.767], [3.477, 4.529, 12.455], [4.924, 6.616, 12.237], [2.218, 7.992, 5.442], [9.467, 9.345, 12.455], [6.933, 2.866, 12.456], [8.254, 5.712, 6.407], [2.952, 3.188, 9.941], [6.946, 0.243, 7.343], [2.514, 10.262, 11.661], [9.857, 8.843, 25.154], [2.853, 2.345, 23.585], [8.102, 4.749, 25.58], [8.105, 0.935, 24.065], [9.851, 2.348, 23.582], [4.604, 0.935, 24.068], [1.962, 3.785, 16.356], [9.242, 8.754, 20.858], [2.853, 7.593, 23.569], [1.105, 9.987, 25.586], [10.121, 4.862, 20.304], [8.108, 9.992, 25.586], [9.855, 5.066, 23.766], [6.355, 8.844, 25.158], [6.353, 10.32, 23.776], [1.106, 6.181, 24.048], [3.087, 2.367, 20.25], [0.121, 7.149, 19.133], [4.601, 9.991, 25.591], [0.938, 3.569, 21.913], [9.86, 7.594, 23.566], [2.855, 3.599, 25.167], [6.354, 3.602, 25.162], [8.102, 2.306, 25.538], [9.524, 3.71, 21.86], [9.853, 3.6, 25.164], [9.856, 10.32, 23.77], [3.289, 5.279, 17.435], [0.114, 7.168, 15.451], [2.988, 7.483, 21.441], [4.606, 2.304, 25.542], [4.628, 0.478, 15.146], [6.197, 9.941, 21.468], [1.105, 0.934, 24.064], [9.781, 0.194, 21.091], [1.195, 6.511, 21.914], [1.105, 7.545, 25.524], [9.923, 6.933, 21.055], [1.105, 4.743, 25.582], [6.482, 6.105, 20.758], [1.734, 2.814, 14.471], [6.459, 8.371, 20.246], [6.355, 5.067, 23.76], [8.108, 7.551, 25.52], [6.35, 2.346, 23.582], [2.856, 5.064, 23.768], [2.914, 0.215, 21.181], [8.105, 6.184, 24.046], [1.6, 7.601, 14.146], [4.606, 4.748, 25.582], [8.272, 5.838, 21.927], [2.854, 8.842, 25.156], [3.412, 10.439, 19.269], [9.515, 5.23, 18.33], [1.1, 2.3, 25.539], [8.111, 6.407, 19.435], [4.723, 6.427, 21.813], [7.994, 0.313, 22.018], [6.357, 7.597, 23.568], [4.728, 1.037, 21.91], [9.197, 2.21, 20.632], [2.989, 5.16, 20.136], [7.013, 10.04, 17.447], [1.738, 9.031, 20.87], [4.608, 7.55, 25.52], [3.235, 7.447, 19.225], [5.178, 2.511, 20.43], [2.855, 10.318, 23.773], [6.223, 4.113, 20.834], [1.048, 0.806, 21.878], [4.605, 6.183, 24.047], [1.623, 3.766, 20.108], [7.965, 1.665, 18.372], [3.95, 2.257, 13.65], [4.22, 9.138, 21.65], [6.344, 0.867, 19.999], [2.116, 6.63, 11.886], [3.938, 1.184, 17.245], [8.638, 8.497, 18.355], [6.659, 9.95, 14.806], [5.31, 5.997, 18.896], [1.515, 9.1, 18.464], [5.844, 4.416, 16.922], [9.219, 6.544, 16.87], [3.568, 8.783, 14.572], [3.946, 3.286, 15.914], [0.878, 5.244, 15.435], [1.766, 1.774, 16.893], [5.148, 8.605, 18.026], [5.526, 8.093, 15.861], [9.734, 2.844, 15.553], [0.039, 3.83, 13.403], [9.8, 0.072, 19.053], [0.552, 0.712, 15.078], [5.392, 2.777, 18.43], [6.991, 2.533, 15.928], [9.672, 6.727, 11.723], [8.18, 3.051, 13.529], [3.165, 9.309, 16.845], [5.967, 4.158, 12.85], [1.007, 10.379, 11.044], [0.836, 4.055, 18.187]]}, "structure_after_r2SCAN": {"cell_angstrom": [10.5, 10.5, 31.0], "elements": "O O Si O Si O Si O O O O Si O Si O O Si O O O O O O Si O O O O Si O O O Si Si Si O O Si O O Si O Si O O Si Si O O Si O Si Si O Si Si O O O O O O O O O O O Si O O Si Si Hf O O Hf O Hf Hf O O O O O O Hf O Hf O O O O O Hf Hf O Hf Hf O O Hf Hf O O Hf Hf Hf O O Hf O Hf O O O O O O Hf Hf O O O Hf O Hf O O O O O O O O O O O O Hf O O O Hf Hf Pm Pm O O Pm Pm Pm Pm O Pm Pm O Pm O O O Pm O O Pm O Pm O O O O O O O O", "tags": "111000110001001010101111110011110111101001001100010100001011100110110101222222112212222211212222122111211211212111222212121211211121111121121121111111111111111111111111111111", "positions_angstrom": [[7.372, 3.096, 10.795], [2.396, 0.104, 13.112], [9.532, 6.663, 9.99], [10.055, 2.446, 9.205], [4.059, 4.326, 6.255], [10.076, 6.903, 8.046], [4.954, 5.036, 11.908], [10.286, 1.292, 12.66], [9.13, 8.247, 6.168], [6.52, 6.773, 8.01], [8.006, 0.011, 6.1], [5.748, 8.026, 11.864], [5.602, 4.932, 6.189], [1.937, 6.441, 5.947], [0.644, 7.325, 9.975], [5.473, 0.71, 6.837], [8.291, 1.976, 14.815], [7.048, 4.171, 8.242], [7.897, 3.763, 17.598], [9.766, 10.467, 7.953], [8.974, 0.424, 10.43], [5.726, 8.154, 10.246], [3.499, 0.722, 10.767], [3.736, 1.817, 9.562], [5.293, 2.309, 9.36], [7.306, 7.879, 12.311], [3.003, 5.303, 5.409], [2.064, 6.485, 7.572], [10.092, 0.14, 11.569], [8.586, 0.391, 14.617], [0.562, 4.161, 11.188], [5.461, 4.755, 10.362], [3.913, 1.186, 6.681], [8.888, 7.836, 12.541], [6.318, 3.572, 9.611], [5.232, 9.205, 12.788], [2.959, 5.815, 9.951], [9.46, 9.825, 6.463], [9.305, 5.101, 9.601], [7.665, 1.368, 8.294], [1.809, 9.397, 6.204], [8.277, 7.657, 9.699], [6.841, 5.403, 7.186], [6.835, 9.361, 8.213], [9.078, 7.411, 14.06], [10.477, 3.942, 9.696], [6.793, 7.977, 9.068], [0.389, 10.054, 5.679], [3.007, 0.001, 5.972], [3.577, 5.761, 18.372], [3.948, 2.685, 5.963], [2.669, 4.525, 9.087], [1.074, 7.456, 8.408], [0.328, 6.162, 5.642], [9.141, 1.09, 8.969], [9.542, 6.713, 6.52], [2.844, 8.583, 11.54], [3.537, 4.511, 7.736], [5.949, 1.693, 12.668], [0.096, 8.809, 16.186], [1.107, 4.367, 8.626], [3.166, 1.264, 8.127], [1.465, 8.93, 7.767], [3.554, 4.483, 12.45], [4.907, 6.652, 12.219], [2.218, 7.992, 5.442], [9.629, 9.252, 12.305], [6.877, 2.931, 12.361], [8.254, 5.712, 6.407], [2.933, 3.148, 9.945], [6.946, 0.243, 7.343], [2.463, 10.134, 11.526], [9.727, 8.632, 24.673], [2.724, 2.134, 23.104], [7.972, 4.538, 25.099], [7.976, 0.724, 23.584], [9.722, 2.136, 23.101], [4.474, 0.724, 23.587], [1.87, 3.61, 16.002], [9.081, 8.569, 20.401], [2.724, 7.382, 23.087], [0.975, 9.776, 25.105], [10.006, 4.682, 19.857], [7.978, 9.78, 25.105], [9.726, 4.855, 23.285], [6.226, 8.633, 24.677], [6.224, 10.109, 23.295], [0.977, 5.97, 23.567], [2.986, 2.229, 19.799], [0.082, 7.048, 18.711], [4.472, 9.78, 25.11], [0.811, 3.364, 21.456], [9.73, 7.382, 23.085], [2.726, 3.388, 24.685], [6.225, 3.391, 24.68], [7.973, 2.094, 25.056], [9.398, 3.512, 21.386], [9.724, 3.389, 24.683], [9.727, 10.109, 23.289], [3.176, 5.086, 16.982], [0.082, 7.04, 15.216], [2.871, 7.261, 20.964], [4.477, 2.092, 25.061], [4.53, 0.37, 14.902], [6.078, 9.72, 21.015], [0.976, 0.723, 23.583], [9.645, 0.007, 20.621], [1.081, 6.29, 21.44], [0.975, 7.334, 25.043], [9.81, 6.76, 20.58], [0.976, 4.532, 25.101], [6.38, 5.927, 20.282], [1.65, 2.643, 14.182], [6.322, 8.166, 19.751], [6.225, 4.856, 23.279], [7.978, 7.34, 25.038], [6.221, 2.135, 23.1], [2.727, 4.853, 23.287], [2.797, 0.008, 20.763], [7.976, 5.973, 23.565], [1.638, 7.392, 13.983], [4.477, 4.537, 25.101], [8.135, 5.63, 21.461], [2.725, 8.631, 24.675], [3.358, 10.249, 18.873], [9.361, 5.008, 17.9], [0.971, 2.089, 25.058], [8.062, 6.248, 19.014], [4.621, 6.229, 21.338], [7.867, 0.11, 21.557], [6.227, 7.386, 23.086], [4.609, 0.822, 21.459], [9.042, 2.014, 20.154], [2.901, 5.053, 19.673], [6.929, 9.826, 17.1], [1.633, 8.829, 20.435], [4.479, 7.339, 25.038], [3.159, 7.307, 18.708], [5.061, 2.309, 20.023], [2.725, 10.107, 23.291], [6.089, 3.936, 20.334], [0.915, 0.608, 21.401], [4.476, 5.972, 23.566], [1.534, 3.64, 19.682], [7.776, 1.422, 18.016], [3.805, 2.052, 13.441], [4.107, 8.922, 21.21], [6.24, 0.662, 19.582], [2.059, 6.455, 11.823], [3.766, 1.015, 16.919], [8.585, 8.312, 17.967], [6.525, 9.872, 14.7], [5.233, 5.817, 18.364], [1.446, 8.932, 18.09], [5.732, 4.078, 16.58], [9.123, 6.407, 16.536], [3.512, 8.699, 14.312], [3.882, 3.061, 15.575], [0.682, 5.02, 15.056], [1.672, 1.607, 16.577], [5.016, 8.478, 17.667], [5.394, 8.007, 15.532], [9.699, 2.504, 15.39], [-0.077, 3.606, 13.25], [9.663, -0.134, 18.597], [0.496, 0.54, 14.84], [5.291, 2.482, 18.03], [6.955, 2.126, 15.696], [9.578, 6.643, 11.663], [8.159, 2.883, 13.399], [3.04, 9.228, 16.486], [6.15, 4.345, 12.813], [1.011, 10.37, 10.819], [0.733, 3.907, 17.784]]}, "notes_on_the_results": {"known_limit": "Where our DFT code holds a lanthanide's 4f shell in the core, it uses pslibrary's PAW files with an added f projector. That projector was set by agreement with VASP, so a repeat in VASP isn't wholly independent. "}, "run_times": ["melt and quench of 2 cells with the learned potential PET-MAD, 64 runs (174 atoms): 4,081 to 6,000 s each on 4 vCPUs (AMD EPYC).", "r²SCAN relaxation in our DFT code, 128 runs (174 atoms): 169 to 997 s each on 16 vCPUs (AMD EPYC, Intel Xeon).", "HSE06 single point in our DFT code, 4 runs (174 atoms): 548 to 1,548 s each on 16 vCPUs (AMD EPYC, Intel Xeon)."]}